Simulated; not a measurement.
{"formula": "Sn2W3Cl14", "space_group": "P1", "property": "magnetic ground state among collinear orders", "method": {"name": "r²SCAN+U+rVV10 (U = 3 eV on W)", "program": "dft", "known_error": "On oxides and halides with a U in our tests, it told rightly whether a magnet has a net moment or is an antiferromagnet in 158 of 184, missed measured ordered moments by 0.3 μB on average, and gave an order to 10 of 11 that really have none. Its competing phases and elements may have used any of our builds. Put on one zero, their energies agreed within 0.13 meV per atom in nine of ten, but about one magnetic run in fifty ended in another state."}, "notes": ["The moments are spins alone, and a site's is that within a sphere whose radius is about 0.4 of its atom's shortest bond. That holds only a third to three quarters of a 4d or 5d ion's spin.", "A label such as Sn3 counts that element's sites, in the structure's order.", "The values with spin–orbit coupling rest on a further run, with no atom moved and the spins started along c. All the others leave it out.", "The magnetic orders were compared without spin–orbit coupling, which is strong on W, and can change which is lowest.", "With a U, an order of the d orbitals can distort a crystal far more than it really does."], "caution": "Some of these results are doubtful; see the notes after them.", "values": {"magnetic_order": "antiferromagnetic", "kind_of_order_is_decided_in_this_method": true, "net_moment_μB_per_formula_unit": 0.0, "site_moments_μB": {"Sn3": [0.16, -0.16], "W1": [1.82, -1.82], "W3": [1.8, -1.8], "W2": [1.19, -1.19], "W6": [1.8, -1.8], "W4": [1.84, -1.84], "W5": [1.79, -1.79], "Cl3": [0.07, -0.07], "Cl11": [0.07, -0.07], "Cl15": [0.08, -0.08], "Cl4": [0.04, -0.04], "Cl17": [0.04, -0.04], "Cl9": [0.05, -0.05], "Cl14": [0.04, -0.04]}, "with_spin_orbit": {"sizes_of_spin_moments_μB": {"Sn": {"from": 0.0, "to": 0.16}, "W": {"from": 1.17, "to": 1.81}}}, "without_it_on_the_same_k_points": {"sizes_of_spin_moments_μB": {"Sn": {"from": 0.0, "to": 0.16}, "W": {"from": 1.19, "to": 1.84}}}, "list_of_orders": [{"order": "spins opposed in all of the W2–W4 pairs at 3.62 Å, all of the W5–W6 pairs at 3.62 Å, none of the W2–W5 pairs at 6.10 Å and none of the W1–W6 pairs at 6.11 Å", "energy_meV_per_magnetic_atom": -22}, {"order": "spins opposed in all of the W2–W4 pairs at 3.62 Å, all of the W5–W6 pairs at 3.62 Å, half of the W2–W5 pairs at 6.10 Å and none of the W1–W6 pairs at 6.11 Å", "energy_meV_per_magnetic_atom": -22}, {"order": "spins opposed in all of the W2–W4 pairs at 3.62 Å, all of the W5–W6 pairs at 3.62 Å, all of the W2–W5 pairs at 6.10 Å and all of the W1–W6 pairs at 6.11 Å", "energy_meV_per_magnetic_atom": -22}, {"order": "the ground state's order (spins opposed in none of the W2–W4 pairs at 3.62 Å, all of the W5–W6 pairs at 3.62 Å, none of the W2–W5 pairs at 6.10 Å and all of the W1–W6 pairs at 6.11 Å)", "energy_meV_per_magnetic_atom": -17.6}, {"order": "spins opposed in all of the W2–W4 pairs at 3.62 Å, all of the W5–W6 pairs at 3.62 Å, all of the W2–W5 pairs at 6.10 Å and none of the W1–W6 pairs at 6.11 Å", "energy_meV_per_magnetic_atom": 0}]}, "structure": {"cell": {"a": 9.868, "b": 10.179, "c": 11.577, "alpha": 89.35, "beta": 89.85, "gamma": 61.28}, "sites": [["Sn", "1a", 0, 0, 0], ["Sn", "1a", 0.0328, 0.9988, 0.4957], ["Sn", "1a", 0.3551, 0.3197, 0.9207], ["Sn", "1a", 0.6966, 0.6646, 0.4469], ["W", "1a", 0.1235, 0.3905, 0.4069], ["W", "1a", 0.435, 0.4786, 0.4059], ["W", "1a", 0.508, 0.895, 0.9074], ["W", "1a", 0.5161, 0.0832, 0.4047], ["W", "1a", 0.6224, 0.4906, 0.9073], ["W", "1a", 0.9259, 0.5953, 0.9082], ["Cl", "1a", 0.0452, 0.9694, 0.7037], ["Cl", "1a", 0.0479, 0.2549, 0.5433], ["Cl", "1a", 0.0927, 0.3736, 0.0235], ["Cl", "1a", 0.1488, 0.537, 0.7893], ["Cl", "1a", 0.2125, 0.5391, 0.2842], ["Cl", "1a", 0.2764, 0.165, 0.2879], ["Cl", "1a", 0.2986, 0.6687, 0.5345], ["Cl", "1a", 0.3034, 0.935, 0.0416], ["Cl", "1a", 0.3446, 0.1116, 0.7902], ["Cl", "1a", 0.3645, 0.3122, 0.53], ["Cl", "1a", 0.3996, 0.5304, 0.0222], ["Cl", "1a", 0.4322, 0.9397, 0.5239], ["Cl", "1a", 0.4582, 0.7195, 0.7895], ["Cl", "1a", 0.493, 0.6372, 0.2877], ["Cl", "1a", 0.5646, 0.0613, 0.0232], ["Cl", "1a", 0.5732, 0.2577, 0.2846], ["Cl", "1a", 0.5742, 0.3225, 0.7896], ["Cl", "1a", 0.6627, 0.3908, 0.5117], ["Cl", "1a", 0.6722, 0.8661, 0.2872], ["Cl", "1a", 0.6837, 0.6632, 0.0278], ["Cl", "1a", 0.7385, 0.0186, 0.5302], ["Cl", "1a", 0.7492, 0.8226, 0.7947], ["Cl", "1a", 0.7769, 0.2973, 0.0449], ["Cl", "1a", 0.8485, 0.4434, 0.7862], ["Cl", "1a", 0.8954, 0.4662, 0.2899], ["Cl", "1a", 0.9819, 0.7396, 0.045], ["Cl", "1a", 0.9836, 0.6183, 0.5187], ["Cl", "1a", 0.9964, 0.9988, 0.2106]], "relaxed_in": "r²SCAN+U+rVV10 (U = 3 eV on W)", "starting_structure": "a calculated one from the Materials Project"}, "ground_state": {"method": "r²SCAN+U+rVV10", "program": "dft", "energy_above_hull_meV_per_atom": 70}, "notes_on_the_results": {"notes": ["By their coarse meshes of k-points, the list's energies can be several meV off.", "The crystal's relaxation began in space group P6_3 with 38 atoms in the primitive cell, and didn't keep that symmetry.", "Spins are opposed in all of the W1–W2 pairs at 3.59 Å and in all of the W1–W4 pairs at 3.63 Å.", "This is the lowest state found from 49 collinear starts. The list's distances and energies, per W, are from rougher runs with fewer k-points, on the structure relaxed from parallel spins. With the two compared states relaxed and with the full k-points, this state lies 27 meV per W below the state that parallel spins led to. The order that is lowest in the list ends 1.0 meV per W above this one. Some spins of a parallel start turned over by themselves, so there is no relaxed parallel state to compare with. The list leaves out further states, from −17.5 up.", "The electrons with a U may settle in several states, and this is the lowest that a search found in this cell. The orbitals with a U have less symmetry than the starting structure, and the atoms were free to follow. A run that starts from free atoms' orbitals, with high parallel spins, ends instead in a metal with moments of 0.4 μB. That lies 15 meV per atom above the lowest state that a search of the orbitals finds, with both on a starting guess that a learned potential had relaxed and DFT hadn't.", "A U works against bonds between atoms of Mo or W, and favours moments in their place. In our tests the U stretched the Mo–Mo pairs of four halides 0.6 to 0.7 Å beyond their measured lengths, which r²SCAN alone missed by 0.2 to 0.3. It stretched two other crystals' by 0.2, and left several as they were. In this crystal, atoms of Mo or W have moments, and their polyhedra share edges or faces. Not all such neighbours really bond. But if these do, their moments, their couplings and the gap may be false, and a form with shorter bonds may be more stable.", "The gap in r²SCAN+U+rVV10 may be too narrow, but a U on Mo or W can also open a gap in a crystal that is really a metal."]}}